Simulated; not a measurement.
{"material": "amorphous Ge₂₈Se₄₉Te₂₃", "nominal_atomic_percent": {"Ge": 28.0, "Se": 49.0, "Te": 23.0}, "how_its_cells_were_made": "A learned potential (a NEP) cooled 6 melts of about 100 atoms (starting temperature 1200 K) at 0.7 K/ps, under 0.3 GPa, and another, PET-MAD, annealed them. VASP, in r²SCAN+rVV10 without spin, then relaxed each glass's atoms and volume at 0 K. The melts were cooled under a load, which was chosen to bring six trial glasses near their measured densities. So fast a quench leaves more disorder than a real glass has, and the composition may really crystallise or unmix.", "cell": "Number 1 of 6. One cell's values scatter about the glass's.", "atoms_in_the_cell": {"Ge": 28, "Se": 49, "Te": 23}, "structure": {"method": "A learned potential's quench, last relaxed in r²SCAN+rVV10 by our DFT code.", "cubic_cell_side_angstrom": 14.798, "positions_angstrom": {"Ge": [[11.33, 4.65, 3.11], [5.38, 14.0, 6.47], [6.13, 0.19, 2.94], [11.96, 5.73, 12.2], [14.26, 11.51, 8.53], [0.35, 2.97, 12.84], [3.68, 1.49, 8.76], [6.38, 6.34, 11.59], [9.27, 0.82, 10.04], [0.68, 1.83, 9.6], [1.64, 14.01, 6.65], [1.09, 9.17, 7.76], [9.26, 7.47, 4.71], [2.77, 6.05, 12.54], [4.9, 11.76, 13.49], [8.16, 9.78, 13.25], [10.74, 12.51, 8.34], [11.31, 9.18, 12.59], [1.29, 6.04, 6.26], [14.41, 7.92, 13.83], [11.81, 13.57, 1.9], [9.23, 4.54, 10.26], [13.45, 3.51, 5.08], [10.02, 9.98, 6.35], [12.28, 2.76, 9.9], [9.39, 1.52, 2.75], [2.99, 8.79, 0.29], [6.09, 13.82, 10.41]], "Se": [[10.87, 7.73, 6.43], [11.05, 3.79, 5.29], [13.72, 4.83, 3.1], [6.29, 8.59, 12.42], [11.79, 7.64, 10.81], [7.84, 6.36, 9.68], [7.28, 6.36, 5.21], [10.91, 14.79, 3.77], [10.7, 11.52, 1.43], [11.94, 14.8, 14.67], [11.15, 4.58, 8.86], [13.37, 10.0, 13.39], [9.86, 4.69, 12.57], [5.14, 11.78, 11.12], [6.95, 11.34, 14.66], [8.86, 9.78, 4.27], [11.12, 1.36, 11.42], [11.41, 11.92, 6.11], [14.42, 12.83, 6.5], [3.0, 10.29, 13.25], [4.19, 6.44, 10.64], [9.8, 8.38, 14.29], [4.87, 1.5, 6.72], [1.61, 1.16, 5.28], [7.94, 0.2, 1.37], [3.9, 6.62, 14.56], [0.06, 0.71, 12.04], [2.6, 3.64, 12.52], [9.84, 14.7, 7.94], [12.74, 6.26, 14.38], [10.45, 6.82, 2.69], [2.03, 14.49, 9.01], [6.98, 13.67, 4.76], [2.35, 3.37, 8.55], [8.16, 14.16, 11.56], [0.86, 7.32, 11.89], [7.95, 2.7, 9.49], [13.81, 4.27, 11.14], [6.51, 12.92, 8.24], [1.65, 6.99, 8.42], [13.52, 9.41, 7.75], [1.57, 10.87, 9.4], [6.73, 4.21, 12.61], [10.59, 3.12, 1.39], [13.43, 1.54, 8.26], [14.32, 3.16, 0.21], [14.4, 4.55, 6.98], [0.76, 8.32, 1.02], [3.48, 12.7, 5.85]], "Te": [[3.9, 13.9, 2.08], [9.91, 11.25, 11.93], [5.62, 2.7, 3.46], [14.12, 12.52, 2.54], [2.1, 9.63, 5.4], [6.0, 3.78, 0.26], [12.31, 10.43, 3.09], [8.17, 2.71, 4.67], [14.3, 13.97, 14.12], [1.43, 1.64, 1.04], [13.95, 1.0, 4.55], [4.86, 1.21, 11.03], [5.6, 8.17, 3.95], [3.65, 5.04, 5.68], [2.31, 3.34, 3.03], [9.23, 10.42, 8.8], [6.79, 7.87, 1.42], [7.93, 5.4, 1.41], [3.78, 5.88, 3.09], [12.64, 12.68, 10.16], [4.1, 14.17, 14.18], [0.36, 7.71, 4.53], [3.92, 10.06, 2.3]]}}, "density": {"method": "The volume that VASP's r²SCAN+rVV10 gave after the learned potential's quench.", "known_error": "It was about 4% under the measured density in 32 chalcogenide glasses and films.", "g_per_cm3": 4.53}, "thermal_conductivity": {"method": "Calculated by the harmonic theory of Allen and Feldman, in r²SCAN+rVV10 without spin, by our plane-wave PAW DFT code. That relaxed the cell's atoms again at its volume, to 0.003 eV/Å, and found its force constants by perturbation theory, at 300 eV and Γ. They were interpolated to 4×4×4 wavevectors, with the long-ranged forces of the Born charges. A mode's diffusivity sums its couplings to the others by the heat flux, and we gave that sum's delta function a Gaussian's standard deviation of 0.36 meV, which is four spacings of the lower half of the modes. The modes have Bose–Einstein statistics, and the structure is frozen at every temperature. Anharmonicity, the long free paths of sound waves, any electrons' heat and a film's interfaces are left out.", "known_error": "It usually reads low, and it failed its check on changes. For about 35 chalcogenide glasses and films at room temperature, it gave a median of about 0.75 of the measured value, and 0.6 to 1.15 for eight in ten. Most bulk selenides read about 0.7, as did Ge₂Sb₂Te₅, the best-measured film, while one laboratory's films and two Te-rich glasses mostly read high. It followed the changes among bulk Ge–Ga–Se glasses, but among like tellurides it did worse than assuming none. Other temperatures are unchecked, and many such glasses soften or crystallise below 600 K.", "at_300_k_w_per_m_k": 0.148, "along_x_y_and_z_at_300_k_w_per_m_k": [0.173, 0.154, 0.116], "by_temperature_w_per_m_k": {"100 K": 0.133, "150 K": 0.141, "200 K": 0.145, "250 K": 0.146, "300 K": 0.148, "400 K": 0.149, "500 K": 0.149, "600 K": 0.149}}, "dielectric_response": {"method": "Perturbation theory in r²SCAN+rVV10 by our DFT code, on one shifted k-point, with the ions' part from the harmonic modes at Γ. One soft mode can dominate that part in a cell.", "known_error": "These weren't checked against measurements, and defect levels in a quenched cell's gap can inflate them. In 99 chalcogenide cells the electronic constant was a median 6% above that of a method in VASP, and the static one 9%. In this cell, the program warned that the k-points may be too few for this response.", "electronic_dielectric_constant": 8.39, "static_dielectric_constant": 13.3, "mean_born_charges_e": {"Ge": 2.43, "Se": -1.34, "Te": -0.11}}, "run_times": ["r²SCAN+rVV10 relaxation, perturbation theory with a field and Allen–Feldman sums in our DFT code (100 atoms): 1,236 s on 16 vCPUs (AMD EPYC)."]}